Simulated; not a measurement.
{"formula": "KAlSiO4", "space_group": "P6_3", "property": "effective masses", "method": {"name": "r²SCAN without spin–orbit coupling or phonons, as the bare bands' conductivity masses, averaged over each edge's carriers at 300 K", "program": "The DFT code and BoltzTraP2 26.3.1", "known_error": "In our tests against HSE06 with spin–orbit coupling, r²SCAN's mean masses were 8% off for the electrons of 12 semiconductors and 13% off for the holes of nine, which were mostly too light."}, "notes": ["A carrier's mass is the harmonic mean over directions.", "The distance to the next band is the least at one k-point, among the states within 0.1 eV of the edge.", "Coordinates of k are in the reciprocal axes of the conventional cell.", "The remaining notes are on the crystal's structure and ground state.", "The gap in r²SCAN is typically 20 to 30% too narrow, by our tests."], "structure": {"cell": {"a": 5.147, "c": 8.777}, "sites": [["K", "2a", 0, 0, 0], ["Al", "2b", "1/3", "2/3", 0.1929], ["Si", "2b", "1/3", "2/3", 0.8108], ["O", "2b", "1/3", "2/3", 0.9951], ["O", "6c", 0.0149, 0.6239, 0.7527]], "relaxed_in": "r²SCAN", "starting_structure": "a calculated one from the Materials Project"}, "values": {"electron_mass_mₑ": 0.51, "electron_masses_by_direction_mₑ": {"in the ab plane": 0.5, "along c": 0.51}, "electron_density_of_states_mass_mₑ": 0.5, "effective_density_of_conduction_states_at_300_K_per_cm3": 8.9e+18, "conduction_bottom_at": "Γ", "distance_to_the_next_conduction_band_eV": 1.9, "hole_mass_mₑ": 3.0, "hole_masses_by_direction_mₑ": {"in the ab plane": 6.6, "along c": 1.4}, "hole_density_of_states_mass_mₑ": 5.1, "effective_density_of_valence_states_at_300_K_per_cm3": 2.9e+20, "valence_top_at": "near k = (0, 0, 0.27)", "distance_to_the_next_valence_band_eV": 0.0}, "ground_state": {"method": "r²SCAN", "program": "dft", "energy_above_hull_meV_per_atom": 0, "magnetic_order": "none"}, "run_times": {"this_property": ["r²SCAN single point with band energies, 2 runs (14 atoms, 75 k-points): 7 s (bands at 1 k-point) and 15 s (bands at 36 k-points) on 4 vCPUs (AMD EPYC).", "r²SCAN single point with band energies, 5 runs (14 atoms, 75 k-points): from 13 s (bands at 241 k-points) to 41 s (bands at 320 k-points) on 16 vCPUs, summing to 97 s.", "BoltzTraP2, band interpolation and Boltzmann transport (14 atoms, 4 bands, 559 irreducible k-points): 30 s on 4 vCPUs (Intel Xeon).", "Together these used 29 vCPU-minutes."]}}